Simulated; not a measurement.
{"material": "ZrMo₂ on AlN(000-1)", "family": "contacts to nitride semiconductors", "design": {"semiconductor": "AlN", "face": "(000-1)", "contact": "ZrMo2"}, "name": "ZrMo₂ on AlN(000-1)", "semiconductor": "AlN", "semiconductor_face": "(000-1)", "contact": "ZrMo2", "contact_structure": "relaxed from COD 1522745", "contact_space_group": "Fd-3m", "spin": "none, so any magnetic order is left out", "terminating_element": null, "segregated_element": null, "method": "Periodic cells of alternating semiconductor and contact, each with two interfaces and its own orientation of the contact, which takes the strain. The learned potential PET-MAD chose each cell's endings and arrangement. Our DFT code then relaxed all but the semiconductor's middle in r²SCAN (PAW, 480 eV). A barrier joins r²SCAN's Fermi level to the bulk's HSE06 band edges through the electrostatic potential in that middle, with spin–orbit coupling in the valence edge. It is the named face's, and the interface energy is the mean of that face's and the opposite one's. The interface energy is against the bulk semiconductor and the strained contact, whose strain energy is the learned potential's, at the chemical potentials given, which are in the middle of any range that is left free, and against the pure element for any added atoms. That with no reservoir has each cell at the potentials that favour it least, of those that the two crystals allow. A relaxation has settled once its forces are under 0.12 eV/Å and the next step promises under 0.03 eV, or once they are under 0.35 eV/Å and two steps have gained under 0.03 eV.", "check_against_measurements": {"summary": "This method failed its comparison with measurements on such contacts. Against published electron barriers of 13 contacts on GaN and AlN, it was 1.16 eV off (root mean square), though studies of n-type and p-type layers differ by more than that among themselves. Within one study, the difference between two contacts was 1.00 eV off, which is worse than the 0.42 eV of predicting none. AlGaN₂, BN, most compounds and interface energies are unchecked. That comparison came before the search was made to favour stoichiometric faces, and a rerun of most of its cases was still worse than predicting none. The calculated gaps of GaN and AlN are 3.15 and 5.61 eV, against a measured 3.43 (Liu et al., MRS Proceedings) and 6.02 (Physical Review B 82, 075208, 2010). So these values are this method's, and aren't known to be a real contact's.", "properties": {}}, "notes": ["with one cell, the barrier is that of the arrangement found, and another search could give a different one", "on this polar face the barrier is rough, as the potential's slope in the semiconductor's middle is followed in a straight line to the face", "every interface is clean and at 0 K; the search lets the outer 3 to 4 Å of each crystal mix, which for a reactive metal can take up most or all of the contact, as that may be only 11 Å thick", "the search is short and can miss the lowest arrangement, and the barriers have no image lowering or band bending", "the k-mesh is shifted to leave out the zone's centre, so states at a band's very edge aren't sampled; a negative barrier means that the Fermi level lies in the band, and its size is rough", "VASP supplied the band edges' small steps from the k-mesh to the true extrema, and the spin–orbit shift", "in choosing the cells, any more or less N than a stoichiometric face has was priced at whichever end of the semiconductor's range of chemical potentials favours it least", "the search could add or remove outer atoms, so the element that meets the contact needn't be the one that usually ends this face"], "electron_barrier_eV": 1.42, "hole_barrier_eV": 4.19, "hse06_band_gap_eV": 5.61, "interface_energy_J_per_m2": 1.65, "interface_energy_with_no_reservoir_J_per_m2": 1.75, "values_are": "means over the cells", "cells_without_a_result": 0, "barrier_standard_error_eV": 0.27, "barrier_standard_error_is": "from the 0.27 eV by which such a contact's cells usually scatter", "chemical_potentials_against_the_elements_eV": {"Al": -1.63, "N": -1.63, "Zr": -0.2, "Mo": -0.1}, "cells": [{"contact_face": "(111)", "contact_strains_percent": [0.2, 0.2], "area_angstrom2": 25.1, "formula": "Al27Mo13N27Zr8", "electron_barrier_eV": 1.42, "hole_barrier_eV": 4.19, "interface_energy_J_per_m2": 1.65, "rough_electron_barrier_at_the_opposite_face_eV": 2.9, "k_mesh": [6, 6, 1], "largest_force_eV_per_angstrom": 0.075, "relaxation_settled": true, "thickest_mixed_layer_angstrom": 0.0, "contact_atoms": 21, "contact_atoms_over_3.6_angstrom_from_the_semiconductors": 15, "structure_from_the_learned_potential": {"lattice_angstrom": [[4.659, 2.69, 0.0], [-4.659, 2.69, 0.0], [-0.008, -1.811, 37.855]], "species": ["Mo", "Mo", "Mo", "Zr", "Mo", "Zr", "Al", "Al", "Al", "N", "N", "N", "Al", "Al", "Al", "N", "N", "N", "Al", "Al", "Al", "N", "N", "N", "Al", "Al", "Al", "N", "N", "N", "Al", "Al", "Al", "N", "N", "N", "Al", "Al", "Al", "N", "N", "N", "Al", "Al", "Al", "N", "N", "N", "Al", "Al", "Al", "N", "N", "N", "Al", "Al", "Al", "N", "N", "N", "Zr", "Mo", "Zr", "Mo", "Mo", "Mo", "Zr", "Mo", "Zr", "Mo", "Mo", "Mo", "Zr", "Mo", "Zr"], "cartesian_positions_angstrom": [[2.349, 2.258, -14.794], [-2.312, 2.226, -14.795], [-0.007, 0.901, -14.797], [0.005, 3.586, -13.056], [3.11, 3.586, -12.481], [-3.102, 3.584, -12.352], [-1.472, 2.655, -10.249], [1.544, 2.776, -10.25], [-0.068, 5.327, -10.248], [1.554, 0.897, -9.784], [3.106, 3.586, -9.632], [0.001, 3.586, -9.595], [1.553, 0.896, -7.791], [-1.553, 0.897, -7.715], [0.001, 3.586, -7.702], [-1.566, 2.695, -7.181], [1.557, 2.674, -7.181], [0.011, 0.009, -7.18], [-1.56, 2.692, -5.26], [0.007, 0.005, -5.26], [1.555, 2.682, -5.26], [1.554, 0.896, -4.681], [-1.552, 0.895, -4.694], [-0.0, 3.586, -4.698], [1.553, 0.897, -2.781], [-1.553, 0.897, -2.781], [0.0, 3.586, -2.781], [-1.553, 2.69, -2.193], [0.0, 0.0, -2.193], [1.553, 2.69, -2.193], [-1.553, 2.69, -0.294], [0.0, 0.0, -0.294], [1.553, 2.69, -0.294], [1.553, 0.897, 0.294], [-1.553, 0.897, 0.294], [0.0, 3.586, 0.294], [1.553, 0.897, 2.193], [-1.553, 0.897, 2.193], [0.0, 3.586, 2.193], [-1.553, 2.69, 2.781], [0.0, 0.0, 2.781], [1.553, 2.69, 2.781], [-1.552, 2.69, 4.665], [0.001, -0.0, 4.664], [1.554, 2.69, 4.665], [1.552, 0.897, 5.292], [-1.552, 0.896, 5.292], [-0.0, 3.585, 5.292], [1.55, 0.899, 7.16], [-0.002, 3.584, 7.161], [-1.55, 0.898, 7.16], [-1.56, 2.691, 7.802], [1.557, 2.694, 7.801], [0.002, 5.374, 7.802], [1.584, 2.721, 9.655], [-1.594, 2.702, 9.656], [0.012, 5.339, 9.658], [-0.004, 3.556, 10.34], [-1.526, 0.908, 10.345], [1.529, 0.916, 10.345], [-0.0, 1.795, 11.915], [3.103, 1.799, 12.058], [1.558, 4.476, 12.547], [1.577, 1.762, 14.335], [3.869, 3.122, 14.337], [-0.758, 3.142, 14.348], [1.563, 4.467, 15.939], [0.011, 1.772, 16.508], [-1.544, 4.465, 17.053], [0.784, 3.121, 18.696], [-1.545, 1.776, 18.696], [-3.874, 3.118, 18.697], [-1.547, 4.469, 20.339], [1.558, 4.468, 20.887], [0.004, 1.778, 21.44]]}, "structure_relaxed_in_r2scan": {"lattice_angstrom": [[4.659, 2.69, 0.0], [-4.659, 2.69, 0.0], [-0.006, -1.802, 37.946]], "species": ["Mo", "Mo", "Mo", "Zr", "Mo", "Zr", "Al", "Al", "Al", "N", "N", "N", "Al", "Al", "Al", "N", "N", "N", "Al", "Al", "Al", "N", "N", "N", "Al", "Al", "Al", "N", "N", "N", "Al", "Al", "Al", "N", "N", "N", "Al", "Al", "Al", "N", "N", "N", "Al", "Al", "Al", "N", "N", "N", "Al", "Al", "Al", "N", "N", "N", "Al", "Al", "Al", "N", "N", "N", "Zr", "Mo", "Zr", "Mo", "Mo", "Mo", "Zr", "Mo", "Zr", "Mo", "Mo", "Mo", "Zr", "Mo", "Zr"], "cartesian_positions_angstrom": [[2.341, 2.246, -14.846], [-2.319, 2.235, -14.843], [0.001, 0.896, -14.844], [0.002, 3.586, -13.19], [3.104, 3.586, -12.531], [-3.105, 3.584, -12.366], [-1.451, 2.65, -10.297], [1.536, 2.799, -10.298], [-0.085, 5.312, -10.298], [1.553, 0.897, -9.804], [3.106, 3.586, -9.62], [0.0, 3.587, -9.577], [1.553, 0.897, -7.841], [-1.553, 0.897, -7.742], [0.0, 3.587, -7.723], [-1.572, 2.696, -7.17], [1.558, 2.67, -7.17], [0.014, 0.014, -7.17], [-1.563, 2.693, -5.275], [0.008, 0.007, -5.275], [1.555, 2.68, -5.275], [1.553, 0.897, -4.665], [-1.553, 0.897, -4.68], [-0.0, 3.586, -4.684], [1.553, 0.897, -2.781], [-1.553, 0.897, -2.781], [0.0, 3.586, -2.781], [-1.553, 2.69, -2.193], [0.0, 0.0, -2.193], [1.553, 2.69, -2.193], [-1.553, 2.69, -0.294], [0.0, 0.0, -0.294], [1.553, 2.69, -0.294], [1.553, 0.897, 0.294], [-1.553, 0.897, 0.294], [0.0, 3.586, 0.294], [1.553, 0.897, 2.193], [-1.553, 0.897, 2.193], [0.0, 3.586, 2.193], [-1.553, 2.69, 2.781], [0.0, 0.0, 2.781], [1.553, 2.69, 2.781], [-1.554, 2.69, 4.676], [0.0, -0.001, 4.676], [1.554, 2.69, 4.676], [1.552, 0.898, 5.275], [-1.551, 0.896, 5.275], [-0.001, 3.584, 5.275], [1.552, 0.9, 7.171], [-0.002, 3.582, 7.171], [-1.549, 0.895, 7.171], [-1.56, 2.686, 7.767], [1.555, 2.697, 7.766], [0.006, 5.374, 7.766], [1.574, 2.732, 9.66], [-1.6, 2.685, 9.66], [0.027, 5.339, 9.66], [-0.029, 3.556, 10.273], [-1.513, 0.884, 10.274], [1.544, 0.936, 10.273], [0.003, 1.791, 11.927], [3.107, 1.79, 11.999], [1.551, 4.477, 12.773], [1.575, 1.779, 14.381], [3.869, 3.122, 14.384], [-0.775, 3.153, 14.385], [1.555, 4.478, 15.999], [0.002, 1.788, 16.591], [-1.547, 4.476, 17.097], [0.781, 3.131, 18.746], [-1.548, 1.785, 18.748], [-3.877, 3.13, 18.746], [-1.549, 4.474, 20.384], [1.56, 4.473, 20.911], [0.008, 1.782, 21.494]]}}], "notes_on_the_results": {"notes": ["the search could add or remove atoms at the chemical potentials given, as if from a reservoir, and the interface energy includes what that gained; had the two crystals been their only source, with pure elements left over, the same cells would give 1.75 J/m², or less if those elements reacted in turn"]}, "run_times": ["structure search with the learned potential PET-MAD (75 atoms): 429 s on 16 vCPUs (AMD EPYC).", "r²SCAN relaxation in our DFT code (75 atoms): 187 s on 16 vCPUs (AMD EPYC).", "r²SCAN single point in our DFT code (75 atoms): 171 s on 16 vCPUs (AMD EPYC)."]}